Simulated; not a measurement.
{"formula": "SrP2", "space_group": "P2_1/c", "property": "point defect", "of": {"defect": "interstitial H"}, "method": {"name": "HSE06 supercell at one k-point, with the atoms held where r²SCAN left them after a search in PBEsol, and corrected for its size", "program": "VASP 6.6.1, with our DFT code for the band gap and the permittivities, and pydefect 0.10.1 for the correction", "known_error": "Hydrogen's levels were 0.09 eV from measured ones on average in eight semiconductors."}, "notes": ["Charges from +1 to −1 were calculated, in a supercell of 54 atoms whose images lie 9.9 Å apart. There, at one mean-value k-point, away from Γ, VASP relaxed twelve defect structures with PBEsol, and then, with r²SCAN, the best at each charge that the defect held. A relaxation stops, often at its first step in the second functional, once it is predicted to gain under 4 meV more in the first or 8 meV in the second, and that gain is counted. One that runs out of steps may have up to 50 meV left. The size correction (after Kumagai and Oba) uses a static permittivity of 13.2 to 17.2 by axis.", "Only its likeliest places were calculated, so a lower one may have been missed. Only the nearest neighbours are listed, so longer bonds may be left out."], "structure": {"cell": {"a": 6.152, "b": 11.947, "c": 7.499, "beta": 126.8}, "sites": [["Sr", "2a", 0, 0, 0], ["Sr", "4e", 0.2907, 0.1667, 0.6869], ["P", "4e", 0.1609, 0.6932, 0.3326], ["P", "4e", 0.2912, 0.6319, 0.9345], ["P", "4e", 0.4309, 0.6017, 0.2831]], "relaxed_in": "r²SCAN", "starting_structure": "a calculated one from the Materials Project"}, "values": {"host_band_gap_eV": 1.45, "stable_charges": [1, -1], "transition_levels": [{"charges": "+1/-1", "above_valence_band_eV": 0.91, "below_conduction_band_eV": 0.54}]}, "ground_state": {"method": "r²SCAN", "program": "our DFT code", "energy_above_hull_meV_per_atom": 0, "magnetic_order": "none"}, "notes_on_the_results": {"notes": ["VASP then ran HSE06 on four of the defect's structures and on the perfect cell, with the atoms held. Those are the states that were stable in r²SCAN or might become so, and the hybrid hasn't tested any other charge. The valence-band top is the perfect cell's highest level, moved by r²SCAN's step from its k-point to the true top, and the gap of 1.5 eV is HSE06's by our DFT code.", "As the Fermi level rises through the gap, the defect's charge goes from +1 to −1. (+1/−1) lies 0.91 eV above the valence-band top and 0.54 eV below the conduction-band bottom. It takes more than one electron at once (negative U), and there the charge 0 lies 0.34 eV higher.", "Counting from the valence-band top, the study from r²SCAN's energies, in the same gap, has (+1/−1) at 0.91 eV.", "At a charge of +1, it has 1 P at 1.45 Å. At a charge of −1, it has 3 Sr at 2.38 to 2.42 Å and 3 P at 2.44 to 2.74 Å.", "The remaining notes are on the crystal's structure and ground state.", "At its size, the gap in r²SCAN is typically 20 to 40% too narrow, by our tests, and can be under half the real one."]}, "run_times": {"this_property": ["Our DFT code, r²SCAN single point (18 atoms, 20 k-points): 11 s on 4 vCPUs (AMD EPYC).", "Our DFT code, HSE06 single point with band energies (18 atoms, 40 k-points, bands at 5 k-points): 1.8 min on 32 vCPUs (AMD EPYC).", "Our DFT code, r²SCAN single point with band energies (18 atoms, 48 k-points, bands at 4 k-points): 16 s on 4 vCPUs (AMD EPYC).", "Our DFT code, r²SCAN DFPT Γ-point phonons, permittivity and Born charges with their ground state (18 atoms, 60 k-points, further k-points of its own for the field's response): 1.9 min on 16 vCPUs (AMD EPYC).", "pydefect, finite-size charge corrections, 20 runs: 2 to 5 s each on 4 vCPUs, summing to 51 s.", "Its runs, timed or not, include those on the perfect crystal, and the semilocal search for the defect's structures."]}}